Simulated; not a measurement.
{"formula": "K3Pb2NpTe6", "space_group": "C2/m", "property": "relaxed structure and formation energy", "method": {"name": "r²SCAN+rVV10", "program": "dft", "known_error": "On compounds of Pa to Cm in our tests, with or without rVV10, it missed over 50 measured formation enthalpies by 0.07 to 0.08 eV per atom and 147 volumes by 2.2% on average."}, "notes": ["A learned potential took the relaxation's first steps, and DFT finished it. No distortion of lower symmetry was looked for, except any that an order of spins or orbitals brings, so the crystal may be unstable against one.", "The values with spin–orbit coupling rest on a further run, with no atom moved and the spins started along c. All the others leave it out. With Pa to Cm we haven't tested the coupling's effect on the formation energy against measurement, and it can differ much between functionals and between programs.", "The hull is built from a list of measured and predicted phases of these elements, in the same method. Most of those were relaxed by a learned potential and then loosely by DFT, which in a few left the potential's cell as it was.", "In our tests the cohesive energies of Th to Cm missed by up to 1 eV per atom.", "Without spin–orbit coupling, which lowers free atoms of Tl, Pb, Bi and Po, the cohesive energy is too high.", "The states at the Fermi level are averaged over about 0.1 eV.", "A label such as K1 counts that element's sites, in the structure's order.", "The formation energy is relative to bcc K, fcc Pb, α-Np and trigonal Te.", "Our list of phases has no other structure of this formula, so none was compared.", "A partly filled 5f shell has several states in r²SCAN, and a calculation can end in one that is up to 0.1 eV per atom above the lowest, with another gap and another ranking of the magnetic orders. In our tests, r²SCAN's volumes for metals with moments on uranium, plutonium or americium ran from 6% too small to 15% too large.", "The moments on neptunium are the spins alone, without the orbital moment, which opposes the spin and is usually as large or larger. The real moments on neptunium, and their order, may be quite different, and in many such metals they vanish.", "Neptunium has no stable isotope, so this crystal is radioactive.", "r²SCAN+rVV10 can give a metal moments that are too large, or that the real one lacks, and can choose the wrong order."], "caution": "Some of these results are doubtful; see the notes after them.", "values": {"formation_energy_eV_per_atom": -0.946, "energy_above_hull_meV_per_atom": 35, "cohesive_energy_eV_per_atom": 3.36, "band_gap_eV": 0.0, "states_at_fermi_level_per_eV_per_atom": 0.39, "unenhanced_sommerfeld_coefficient_mJ_per_K2_per_mol_of_atoms": 0.93, "density_g_per_cm3": 5.79, "volume_Å3_per_atom": 36.65, "magnetic_order": "antiferromagnetic", "kind_of_order_is_decided_in_this_method": false, "net_moment_μB_per_formula_unit": 0.0, "formation_energy_with_spin_orbit_eV_per_atom": -0.915, "band_gap_with_spin_orbit_eV": 0.0, "states_at_fermi_level_with_spin_orbit_per_eV_per_atom": 0.44, "dimensions_of_bonding": 3, "is_polar": false, "nearest_neighbours_Å": {"Np–Te": 3.05, "Pb–Te": 3.22, "K–Te": 3.47}, "neighbours": {"K1": "6 Te (4 at 3.47 and 2 at 3.60 Å) [KTe₆ octahedron, angles 78 to 102°]", "K2": "6 Te (2 at 3.47, 2 at 3.52 and 2 at 3.54 Å) [KTe₆ octahedron, angles 77 to 101°]", "Pb": "6 Te at 3.22 Å [PbTe₆ octahedron, angles 83 to 94°]", "Np": "6 Te (4 at 3.05 and 2 at 3.06 Å) [NpTe₆ octahedron]", "Te1": "1 Np at 3.06 Å, 2 Pb at 3.22 Å and 3 K (2 at 3.52 and 1 at 3.60 Å)", "Te2": "1 Np at 3.05 Å, 2 Pb at 3.22 Å and 3 K (2 at 3.47 and 1 at 3.54 Å)"}, "lowest_mixture_of_other_formulas": [{"formula": "K3PbNp2Te6", "space_group": "C2/m", "share_of_atoms": 0.5, "formation_energy_eV_per_atom": -1.21, "structure_is_from": "Alexandria"}, {"formula": "K2Te2", "space_group": "Pbam", "share_of_atoms": 0.25, "formation_energy_eV_per_atom": -1.014, "structure_is_by_analogy": true}, {"formula": "PbTe", "space_group": "Fm-3m", "share_of_atoms": 0.25, "formation_energy_eV_per_atom": -0.489, "structure_is_from": "the Materials Project"}], "energy_above_that_mixture_meV_per_atom": 35}, "structure": {"cell": {"a": 7.926, "b": 13.705, "c": 8.515, "beta": 108.04}, "sites": [["K", "2a", 0, 0, 0], ["K", "4g", 0, 0.3258, 0], ["Pb", "4h", 0, 0.1653, 0.5], ["Np", "2d", 0, 0.5, 0.5], ["Te", "4i", 0.2562, 0, 0.7166], ["Te", "8j", 0.2294, 0.3412, 0.7137]], "relaxed_in": "r²SCAN+rVV10", "before_relaxation": {"source": "a calculated one from the Alexandria database", "space_group": "C2/m", "cell": {"a": 8.078, "b": 13.991, "c": 8.539, "beta": 108.46}, "sites": [["K", "2a", 0, 0, 0], ["K", "4g", 0, 0.325, 0], ["Pb", "4h", 0, 0.1653, 0.5], ["Np", "2d", 0, 0.5, 0.5], ["Te", "4i", 0.2623, 0, 0.7113], ["Te", "8j", 0.2248, 0.3448, 0.7097]]}}, "notes_on_the_results": {"notes": ["Through its 6 Te, Pb shares edges with 3 Pb and 3 Np. Through its 6 Te, Np shares edges with 6 Pb. That count leaves out K.", "The magnetic order is undecided, since the lowest states are too close to rank with confidence.", "Its Fermi level lies about 0.3 eV below a gap of about 0.7 eV, with 2 holes between them for every 24 atoms. DFT can miss strong correlation in the 5f bands of neptunium, so the real states at the Fermi level may be quite different."]}, "run_times": {"relaxation_and_ground_state": ["The learned potential PET-OMat, first guess at the structure, which DFT may not use (12 atoms): 8 s on 4 vCPUs (Intel Xeon).", "r²SCAN+rVV10 single point (12 atoms, 3×3×3 k-mesh, spin-polarised): 87 s on 4 vCPUs (AMD EPYC).", "r²SCAN+rVV10 single point, 11 runs (spin-polarised, light settings): from 26 s (12 atoms, 84 k-points) to 3.6 min (24 atoms, 64 k-points) on 16 vCPUs, summing to 18 min.", "r²SCAN+rVV10 relaxation, 4 runs (spin-polarised): from 5.6 min (12 atoms, 216 k-points, 5 steps) to 13 min (24 atoms, 120 k-points, 5 steps) on 16 vCPUs, summing to 35 min.", "r²SCAN+rVV10 single point with band energies (24 atoms, 120 k-points, bands at 96 k-points, spin-polarised): 7.0 min on 16 vCPUs (AMD EPYC).", "r²SCAN+rVV10 single point with density of states (24 atoms, 30 k-points, 240-point k-mesh for the density of states, spin-polarised): 3.6 min on 16 vCPUs (AMD EPYC).", "r²SCAN+rVV10+SOC single point with density of states (24 atoms, 30 k-points, 240-point k-mesh for the density of states): 29 min on 16 vCPUs (AMD EPYC).", "Together these used 25 vCPU-hours."]}}